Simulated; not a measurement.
{"material": "amorphous SiO₂/largely crystalline HfO₂ with an oxide layer of 75% U and 25% Yb", "family": "dipole layers between amorphous silica and largely crystalline hafnia", "design": {"dopant": "U", "codopant": "Yb", "share": 25}, "added_cations_1e14_per_cm2": {"U": 5.44, "Yb": 1.81}, "method": "Learned potentials made this structure. NEP89 quenched the two films, and PET-MAD relaxed them, and then, with every mass set to 25 u, melted the middle of the stack at 5000 K, held it at 3200 K for 4.5 ps, cooled it to 1400 K in 9 ps and then to 100 K, and relaxed it. r²SCAN in VASP at 420 eV (PAW, Γ point, dipole correction) then relaxed it for up to 12 steps, towards 0.12 eV/Å. Atoms tagged 0 stayed where the potentials put them, and those tagged 2 moved as one body. A threshold shift is the vacuum step of a blank, which is the same stack with a layer of HfO₂, less this stack's. The learned potential is poor for open 4f shells, so it melted Lu in place of Yb, and only the DFT relaxation tells the two apart. There Yb is trivalent, with its 4f electrons held in the core, so their levels are left out of the gap. Our DFT code has no PAW file of Eu, Gd or Yb with 4f in the core, so VASP calculated these cells. The undoped ones are our DFT code's.", "check_against_measurements": "This method missed its check: for six elements, differences between mean shifts were 0.32 V off, where 0.25 was allowed and predicting no change gives 0.44. That supports a large change's direction, and not its size. The other quantities are unchecked. No measured shift was compared for U. No measured shift was compared for Yb.", "limits": "There is no silicon channel, gate metal or fixed charge, and the layer was put at the interface by hand. The potentials have no explicit long-range electrostatics. PET-MAD's energies favour large dipoles more than r²SCAN's do, so it probably exaggerates differences between layers. The slab's free faces can set its gap. The melt's height is fixed by an assumed volume for each oxide, which the added thickness mostly repeats.", "note": "This is one small glass. Its step scatters from glass to glass by 0.6 to 1.2 V, depending on the layer, so only the mean of many is a prediction. A state's shares are of its weight inside VASP's PAW spheres, and another division would give other shares.", "zero_of_the_shifts": "The blank only adds HfO₂ to HfO₂, which should shift nothing, yet its vacuum step lies 0.26 ± 0.05 V from that of the stack with no layer, for an unknown cause. So the zero of these shifts is unsure by about that much, and those from the blank were mostly more negative than the measured ones. This layer's mean shift is negative from the blank and positive from the stack with no layer, so the calculation doesn't show which way it moves a threshold.", "threshold_shift_of_all_cells_V": {"mean": -0.079, "standard_error": 0.065, "cells": 127, "mean_from_the_stack_with_no_layer": 0.186}, "r2SCAN": {"vacuum_step_hafnia_less_silica_eV": -1.488, "slab_gap_eV": 1.612, "highest_filled_state_shares": {"Si": 0.0, "O": 0.91, "Hf": 0.0, "U": 0.06, "Yb": 0.03}, "lowest_empty_state_shares": {"Si": 0.0, "O": 0.02, "Hf": 0.0, "U": 0.98, "Yb": 0.0}, "threshold_shift_V": 0.24, "largest_force_left_eV_per_angstrom": 0.427, "dopants": {"U": {"effective_coordination_number": 4.86, "oxygen_bond_angstrom": 2.056, "share_of_its_oxygens_on_Si": 0.18, "share_of_its_oxygens_on_Hf": 0.5}, "Yb": {"effective_coordination_number": 5.94, "oxygen_bond_angstrom": 2.246, "share_of_its_oxygens_on_Si": 0.33, "share_of_its_oxygens_on_Hf": 0.25}}, "Si_O_Si_bridges": 44, "oxygens_on_one_Si": 8, "O_O_bonds": 0}, "structure_from_the_learned_potentials": {"cell_angstrom": [10.5, 10.5, 30.0], "elements": "Si O O O O O O Si O Si O O Si O Si Si O O O O O O O Si O Si Si Si O Si O O Si O Si O O O Si Si O O O O O O Si Si O O O O O O Si Si O O O O O Si Si O O O O Si O Si O Si Hf O O Hf O O Hf Hf Hf O O Hf O O Hf O O O O O O Hf Hf O O Hf O O O O O O O O Hf O O Hf O O Hf Hf O O Hf O O O O O O Hf O Hf O O O Hf O O O Hf Hf Hf Hf O O O O O Hf Hf U O O O O U U Yb O O Yb U O O O O U O O O O O O O O O O U O", "tags": "11101010101011101001100101010110001111101001011000011100110100110100000121111222111222112121221211121112111222122122121122212111121221212121222211111111111111111111111111111", "positions_angstrom": [[5.012, 4.489, 12.93], [2.44, 10.244, 11.137], [8.826, 4.918, 13.611], [4.388, 4.452, 6.113], [2.485, 7.496, 11.562], [7.135, 4.186, 6.046], [0.933, 5.272, 13.465], [8.097, 5.47, 6.421], [4.02, 1.238, 12.433], [2.338, 1.19, 5.857], [6.358, 1.592, 9.848], [5.652, 2.505, 7.49], [5.534, 7.198, 9.659], [6.945, 6.393, 9.973], [10.02, 5.231, 12.617], [0.326, 8.301, 8.482], [9.612, 7.663, 14.448], [5.387, 7.601, 8.091], [7.51, 8.94, 7.024], [8.745, 5.173, 17.372], [5.899, 5.014, 14.19], [2.685, 3.723, 7.825], [7.8, 0.941, 7.614], [1.195, 3.573, 10.903], [9.202, 10.196, 5.468], [6.843, 2.715, 10.972], [0.176, 9.542, 5.8], [3.235, 6.117, 11.166], [9.549, 5.746, 5.72], [2.93, 1.267, 11.25], [9.713, 6.533, 11.672], [5.148, 8.707, 5.829], [6.307, 1.23, 8.262], [0.181, 9.492, 7.414], [1.747, 8.811, 10.969], [4.333, 5.874, 12.357], [9.567, 8.108, 9.48], [4.161, 6.37, 9.868], [7.363, 5.056, 9.155], [5.132, 10.328, 6.085], [5.716, 3.62, 11.74], [1.743, 5.409, 5.885], [5.978, 4.854, 8.327], [2.262, 4.84, 10.878], [0.517, 6.892, 7.692], [3.305, 1.769, 9.713], [6.59, 8.722, 12.031], [0.481, 6.482, 6.118], [0.49, 7.967, 5.332], [2.345, 2.781, 5.4], [3.814, 0.568, 5.54], [5.628, 8.418, 10.736], [1.641, 8.575, 9.363], [10.296, 4.047, 11.507], [2.765, 4.144, 6.255], [6.256, 7.944, 6.76], [7.713, 3.8, 10.111], [6.215, 10.239, 12.54], [8.501, 5.274, 7.997], [0.903, 9.346, 19.244], [6.557, 0.323, 5.422], [7.849, 10.387, 6.353], [7.216, 0.804, 13.274], [0.272, 8.918, 11.629], [1.267, 0.123, 5.228], [0.988, 2.884, 9.431], [5.297, 0.058, 7.711], [2.272, 2.344, 8.57], [1.971, 1.234, 7.441], [5.749, 4.013, 6.936], [7.004, 6.656, 6.141], [9.506, 8.03, 11.12], [9.936, 2.229, 24.337], [3.992, 1.995, 15.327], [6.442, 8.726, 18.623], [0.968, 5.729, 20.525], [3.244, 9.204, 18.438], [3.538, 3.978, 24.764], [2.095, 7.477, 23.242], [4.686, 5.726, 24.33], [3.18, 1.947, 17.414], [7.576, 0.013, 16.677], [4.571, 7.716, 20.577], [9.934, 5.729, 24.346], [5.936, 5.727, 22.745], [5.978, 0.476, 24.711], [1.318, 2.231, 20.253], [8.778, 2.984, 15.923], [8.786, 7.48, 24.772], [3.334, 2.089, 19.483], [8.789, 0.485, 24.772], [7.076, 7.366, 21.183], [8.787, 3.977, 24.767], [4.685, 9.224, 24.336], [3.074, 9.145, 20.399], [0.685, 9.222, 22.76], [7.5, 3.865, 21.162], [1.278, 9.337, 17.245], [8.135, 8.733, 11.55], [0.729, 3.98, 24.71], [4.748, 4.136, 20.728], [2.291, 5.83, 19.11], [1.874, 3.952, 21.159], [3.213, 9.225, 22.948], [8.581, 9.053, 20.058], [4.72, 10.437, 20.569], [10.269, 9.661, 20.769], [8.465, 2.23, 22.948], [0.729, 0.479, 24.71], [7.351, 7.479, 23.239], [0.837, 4.786, 16.644], [3.538, 7.477, 24.763], [9.936, 9.228, 24.347], [5.546, 5.944, 20.728], [8.464, 9.231, 22.961], [3.21, 5.727, 22.947], [2.846, 6.048, 17.253], [0.692, 2.228, 22.755], [7.259, 7.127, 15.995], [8.441, 10.442, 13.908], [0.684, 5.732, 22.758], [3.216, 2.226, 22.954], [5.979, 3.984, 24.711], [8.238, 2.283, 20.301], [3.538, 0.475, 24.767], [6.466, 9.24, 20.59], [1.965, 0.343, 21.129], [1.274, 2.59, 14.982], [6.434, 2.16, 19.265], [7.352, 0.48, 23.244], [10.338, 3.709, 19.659], [8.463, 5.73, 22.957], [5.978, 7.473, 24.706], [4.944, 9.168, 17.409], [7.349, 3.98, 23.238], [5.044, 2.176, 20.621], [4.684, 2.227, 24.343], [1.681, 7.552, 16.732], [5.938, 2.233, 22.76], [3.183, 5.832, 15.068], [0.728, 7.479, 24.72], [5.939, 9.223, 22.753], [2.1, 3.977, 23.238], [2.101, 0.476, 23.24], [6.922, 1.807, 16.738], [6.445, 7.786, 13.308], [1.8, 2.33, 11.778], [2.568, 0.177, 16.396], [5.013, 0.833, 17.432], [8.194, 7.004, 18.518], [2.186, 4.171, 14.773], [7.753, 4.978, 15.324], [1.814, 7.573, 21.152], [3.203, 3.898, 16.94], [5.226, 7.101, 14.84], [10.058, 3.519, 17.486], [10.0, 1.118, 20.554], [9.756, 6.432, 19.788], [3.693, 3.693, 13.416], [6.711, 5.878, 19.051], [3.866, 0.379, 14.396], [8.698, 2.211, 18.29], [1.188, 2.035, 18.136], [3.189, 9.379, 13.696], [7.29, 0.607, 21.159], [7.634, 1.912, 12.146], [5.119, 9.267, 15.448], [9.378, 8.071, 17.527], [6.414, 1.439, 14.544], [6.303, 3.519, 16.628], [4.518, 7.143, 17.05], [8.68, 8.91, 15.352], [10.289, 9.936, 16.024]]}, "structure_after_r2SCAN": {"cell_angstrom": [10.5, 10.5, 30.0], "elements": "Si O O O O O O Si O Si O O Si O Si Si O O O O O O O Si O Si Si Si O Si O O Si O Si O O O Si Si O O O O O O Si Si O O O O O O Si Si O O O O O Si Si O O O O Si O Si O Si Hf O O Hf O O Hf Hf Hf O O Hf O O Hf O O O O O O Hf Hf O O Hf O O O O O O O O Hf O O Hf O O Hf Hf O O Hf O O O O O O Hf O Hf O O O Hf O O O Hf Hf Hf Hf O O O O O Hf Hf U O O O O U U Yb O O Yb U O O O O U O O O O O O O O O O U O", "tags": "11101010101011101001100101010110001111101001011000011100110100110100000121111222111222112121221211121112111222122122121122212111121221212121222211111111111111111111111111111", "positions_angstrom": [[4.985, 4.509, 12.831], [2.274, 10.268, 11.232], [8.642, 4.875, 13.49], [4.388, 4.452, 6.113], [2.413, 7.483, 11.545], [7.135, 4.186, 6.046], [0.774, 5.041, 13.4], [8.097, 5.47, 6.421], [3.969, 1.167, 12.397], [2.338, 1.19, 5.857], [6.334, 1.58, 9.847], [5.652, 2.505, 7.49], [5.485, 7.161, 9.64], [6.898, 6.367, 9.993], [9.87, 5.165, 12.532], [0.326, 8.301, 8.482], [9.524, 7.639, 14.347], [5.387, 7.601, 8.091], [7.51, 8.94, 7.024], [8.912, 5.073, 17.164], [5.779, 5.08, 14.114], [2.685, 3.723, 7.825], [7.8, 0.941, 7.614], [1.11, 3.585, 10.849], [9.202, 10.196, 5.468], [6.841, 2.716, 10.924], [0.176, 9.542, 5.8], [3.154, 6.122, 11.086], [9.549, 5.746, 5.72], [2.831, 1.274, 11.26], [9.608, 6.496, 11.632], [5.148, 8.707, 5.829], [6.307, 1.23, 8.262], [0.181, 9.492, 7.414], [1.663, 8.816, 10.996], [4.278, 5.908, 12.283], [9.554, 8.079, 9.454], [4.094, 6.336, 9.8], [7.364, 5.057, 9.148], [5.132, 10.328, 6.085], [5.735, 3.651, 11.684], [1.743, 5.409, 5.885], [5.978, 4.854, 8.327], [2.168, 4.857, 10.837], [0.517, 6.892, 7.692], [3.26, 1.758, 9.745], [6.558, 8.662, 11.979], [0.481, 6.482, 6.118], [0.49, 7.967, 5.332], [2.345, 2.781, 5.4], [3.814, 0.568, 5.54], [5.528, 8.36, 10.744], [1.618, 8.607, 9.388], [10.172, 4.02, 11.391], [2.765, 4.144, 6.255], [6.256, 7.944, 6.76], [7.727, 3.781, 10.073], [6.165, 10.182, 12.517], [8.501, 5.274, 7.997], [0.925, 9.161, 19.072], [6.557, 0.323, 5.422], [7.849, 10.387, 6.353], [7.203, 0.769, 13.188], [0.188, 8.864, 11.649], [1.267, 0.123, 5.228], [0.959, 2.854, 9.404], [5.297, 0.058, 7.711], [2.272, 2.344, 8.57], [1.971, 1.234, 7.441], [5.749, 4.013, 6.936], [7.004, 6.656, 6.141], [9.435, 8.0, 11.082], [9.969, 2.084, 24.002], [3.629, 1.927, 14.979], [6.423, 8.647, 18.333], [1.101, 5.581, 20.174], [3.236, 9.207, 18.202], [3.571, 3.833, 24.428], [2.129, 7.332, 22.907], [4.72, 5.581, 23.995], [3.122, 1.754, 17.065], [7.688, 0.02, 16.574], [4.645, 7.62, 20.237], [9.967, 5.583, 24.01], [5.969, 5.582, 22.41], [6.011, 0.331, 24.376], [1.395, 2.07, 19.89], [8.671, 2.947, 15.675], [8.819, 7.335, 24.437], [3.366, 1.985, 19.142], [8.823, 0.34, 24.437], [7.129, 7.224, 20.845], [8.82, 3.832, 24.432], [4.718, 9.079, 24.0], [3.093, 9.021, 20.151], [0.719, 9.077, 22.425], [7.599, 3.722, 20.828], [1.298, 9.272, 17.068], [8.069, 8.754, 11.429], [0.762, 3.835, 24.375], [4.832, 4.005, 20.417], [2.476, 5.745, 18.818], [1.907, 3.793, 20.844], [3.247, 9.08, 22.613], [8.593, 8.947, 19.737], [4.739, 10.328, 20.307], [10.235, 9.592, 20.497], [8.498, 2.085, 22.613], [0.763, 0.334, 24.375], [7.384, 7.334, 22.903], [0.899, 4.835, 16.29], [3.571, 7.332, 24.427], [9.97, 9.083, 24.012], [5.602, 5.826, 20.376], [8.497, 9.086, 22.626], [3.243, 5.582, 22.612], [2.776, 5.958, 16.912], [0.726, 2.082, 22.419], [7.492, 7.1, 16.194], [8.421, 10.428, 13.821], [0.717, 5.586, 22.423], [3.25, 2.081, 22.618], [6.012, 3.838, 24.375], [8.199, 2.081, 20.027], [3.572, 0.33, 24.431], [6.46, 9.093, 20.287], [2.004, 0.245, 20.818], [0.923, 2.545, 15.231], [6.411, 1.96, 18.98], [7.385, 0.335, 22.909], [10.746, 3.735, 19.021], [8.496, 5.585, 22.622], [6.011, 7.328, 24.371], [4.923, 9.017, 17.154], [7.382, 3.835, 22.903], [4.998, 2.05, 20.335], [4.718, 2.082, 24.008], [1.645, 7.501, 16.544], [5.972, 2.088, 22.425], [3.05, 5.681, 14.81], [0.761, 7.334, 24.385], [5.972, 9.078, 22.418], [2.133, 3.831, 22.902], [2.134, 0.331, 22.904], [6.935, 1.793, 16.63], [6.503, 7.681, 13.236], [1.742, 2.39, 11.798], [2.737, -0.162, 15.998], [4.996, 0.751, 17.004], [8.31, 6.916, 18.244], [2.129, 3.927, 14.562], [7.628, 5.016, 15.242], [1.937, 7.39, 20.851], [3.109, 3.727, 16.679], [4.767, 7.184, 14.328], [10.17, 3.377, 17.051], [10.03, 1.056, 20.199], [9.845, 6.329, 19.516], [3.649, 3.679, 13.207], [6.742, 5.784, 18.71], [4.145, 0.183, 14.239], [8.739, 2.213, 18.06], [1.223, 1.569, 17.849], [3.652, 8.997, 13.506], [7.328, 0.429, 20.853], [7.612, 1.89, 12.092], [5.435, 9.2, 15.247], [9.559, 8.1, 17.33], [6.309, 1.389, 14.424], [6.246, 3.503, 16.503], [4.415, 7.131, 16.592], [8.688, 8.93, 15.318], [10.374, 9.912, 15.784]]}, "run_times": ["melt and quench of 2 cells with the learned potential PET-MAD, 64 runs (173 atoms): 2,969 to 5,810 s each on 4 vCPUs (AMD EPYC, Intel Xeon).", "r²SCAN relaxation in VASP, 127 runs (173 atoms): 1,730 to 6,597 s each on 16 vCPUs (AMD EPYC, Intel Xeon).", "HSE06 single point in VASP, 4 runs (173 atoms): 1,782 to 3,195 s each on 16 vCPUs (AMD EPYC, Intel Xeon).", "r²SCAN relaxation in VASP, with no result as it passed its time limit: 24,004 s on 16 vCPUs (Intel Xeon)."]}